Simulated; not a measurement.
{"formula": "Sb8Se9S3", "space_group": "P-1", "property": "core-level binding energy in X-ray photoemission", "of": {"line": "Sb 3d5/2"}, "method": {"name": "HSE06 without the valence electrons' spin–orbit coupling, with a core electron taken out of one atom in a supercell of 80 atoms, and the valence electrons relaxed (ΔSCF)", "program": "dft", "known_error": "In our tests without moments, this calculation in HSE06 put 15 measured lines of elements past Ti too low by 0.4 to 2.8 eV, so only differences between one element's crystals should be set against measurements."}, "notes": ["The hole leaves the supercell charged. The DFT code adds 0.12 eV for its periodic images, with the electrons' permittivity of 9.2 to 16.1 that it gives in r²SCAN.", "Counted from the valence band's top, an energy tells as much of that top as of the atom's charge, and a spectrum that is counted from the Fermi level would lie higher.", "The sites of Sb are numbered as the structure lists them, and a value without a site is the mean over its atoms.", "The energies are the calculation's own, with no measured line to set their scale. In the supercell, the DFT code's search for a lower state of the electrons was off. Satellites, vibrations and surfaces are left out.", "The remaining notes are on the crystal's structure and ground state.", "Without spin–orbit coupling, a narrow gap in r²SCAN+rVV10 of a compound of Sb, Te, Hg or Tl can be too wide as well as too narrow."], "values": {"binding_energy_from_the_valence_band_top_eV": 525.78, "binding_energy_from_the_valence_band_top_by_site_eV": {"Sb1": 525.77, "Sb2": 525.86, "Sb3": 525.75, "Sb4": 525.73, "Sb5": 525.8, "Sb6": 525.76, "Sb7": 525.84, "Sb8": 525.74}, "counted_from": "the valence band's top"}, "structure": {"cell": {"a": 7.898, "b": 11.54, "c": 12.559, "alpha": 90.37, "beta": 108.2, "gamma": 90.02}, "sites": [["Sb", "2i", 0.0493, 0.0288, 0.3581], ["Sb", "2i", 0.1053, 0.171, 0.9699], ["Sb", "2i", 0.1381, 0.6721, 0.5292], ["Sb", "2i", 0.1985, 0.5413, 0.1464], ["Sb", "2i", 0.3139, 0.4683, 0.8601], ["Sb", "2i", 0.3562, 0.3255, 0.4668], ["Sb", "2i", 0.3852, 0.8298, 0.0282], ["Sb", "2i", 0.4452, 0.9642, 0.6465], ["Se", "2i", 0.0241, 0.306, 0.7915], ["Se", "2i", 0.0596, 0.4459, 0.3689], ["Se", "2i", 0.098, 0.6306, 0.9469], ["Se", "2i", 0.2277, 0.8086, 0.7103], ["Se", "2i", 0.2669, 0.1867, 0.2876], ["Se", "2i", 0.3109, 0.0521, 0.8715], ["Se", "2i", 0.3503, 0.8682, 0.4486], ["Se", "2i", 0.4382, 0.5566, 0.6272], ["Se", "2i", 0.4806, 0.6962, 0.2111], ["S", "2i", 0.1478, 0.1194, 0.5452], ["S", "2i", 0.1834, 0.9383, 0.1169], ["S", "2i", 0.3996, 0.382, 0.0477]], "relaxed_in": "r²SCAN+rVV10", "starting_structure": "an ordered model of a disordered alloy, made by putting other elements into a structure from the Materials Project or the Crystallography Open Database and relaxing it with the learned potential PET-OMat"}, "ground_state": {"method": "r²SCAN+rVV10", "program": "dft", "energy_above_hull_meV_per_atom": 3, "magnetic_order": "none"}, "notes_on_the_results": {"notes": ["The same calculation in plain r²SCAN gives a mean of 528.46 eV. Part of that difference is the core's own, and alike in all of the element's crystals."]}, "run_times": {"this_property": ["HSE06 single point (40 atoms, 16 k-points): 3.8 min on 16 vCPUs (AMD EPYC).", "r²SCAN DFPT permittivity and Born charges with their ground state (40 atoms, 40 k-points, further k-points of its own for the field's response): 26 min on 16 vCPUs (AMD EPYC).", "pydefect, image-charge correction: 2 s on 4 vCPUs (AMD EPYC).", "HSE06 ΔSCF core-level binding energy from a ground state and a spin-polarised core-hole run, 8 runs (80 atoms, 8 k-points): 3.8 to 5.4 h each on 32 vCPUs (Intel Xeon), summing to 37 h.", "r²SCAN+rVV10 single point (40 atoms, 16 k-points): 24 s on 16 vCPUs (AMD EPYC).", "r²SCAN single point (40 atoms, 16 k-points): 23 s on 16 vCPUs (AMD EPYC).", "r²SCAN ΔSCF core-level binding energy from a ground state and a spin-polarised core-hole run, 8 runs (80 atoms, 8 k-points): 11 to 13 min each on 16 vCPUs (AMD EPYC), summing to 94 min.", "Together these used 1210 vCPU-hours."]}}